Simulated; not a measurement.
{"formula": "Ca2ZrTiGe2O10", "space_group": "P-1", "property": "band gap", "method": {"name": "HSE06, without phonons or spin–orbit coupling, but for the values that name the coupling", "program": "dft"}, "notes": ["HSE06's band edges were sought on its k-mesh, at points where the ground state's bands lie at or near their edges, and where its own levels pointed to a narrower gap. So a place that symmetry doesn't fix is usually taken from those bands, and is only rough.", "Coordinates of k are in the reciprocal axes of the conventional cell."], "structure": {"cell": {"a": 5.479, "b": 5.728, "c": 7.316, "alpha": 104.93, "beta": 101.63, "gamma": 107.1}, "sites": [["Ca", "2i", 0.3356, 0.6772, 0.7063], ["Zr", "1a", 0, 0, 0], ["Ti", "1b", 0, 0, 0.5], ["Ge", "2i", 0.3248, 0.6865, 0.2538], ["O", "2i", 0.0921, 0.9405, 0.7389], ["O", "2i", 0.0769, 0.6773, 0.3764], ["O", "2i", 0.2855, 0.3766, 0.1091], ["O", "2i", 0.3187, 0.8858, 0.1101], ["O", "2i", 0.3821, 0.2315, 0.55]], "relaxed_in": "r²SCAN", "starting_structure": "a calculated one from the Materials Project"}, "values": {"band_gap_eV": 4.93, "gap_type": "indirect", "valence_top_at": "near k = (0.14, 0.31, −0.42)", "conduction_bottom_at": "Γ", "least_direct_gap_eV": 5.08, "least_direct_gap_at": "Γ", "band_gap_with_spin_orbit_eV": 4.93}, "ground_state": {"method": "r²SCAN", "program": "dft", "energy_above_hull_meV_per_atom": 5, "band_gap_eV": 3.65, "magnetic_order": "none"}, "notes_on_the_results": {"notes": ["Spin–orbit coupling doesn't change the gap in r²SCAN on this structure, and so is taken not to change HSE06's."], "on_the_method": {"known_error": "In our tests on 35 oxides of early transition metals to which it gave over 4 eV, HSE06's gap was always wider than the measured one, mostly an edge of absorption, by 1.0 eV on average."}}, "run_times": {"this_property": ["HSE06 single point with band energies (16 atoms, 36 k-points, bands at 9 k-points): 71 s on 16 vCPUs (AMD EPYC).", "r²SCAN+SOC single point with band energies (16 atoms, 60 k-points, with a search for the band edges over many further k-points): 19 s on 16 vCPUs (AMD EPYC).", "Together these used 24 vCPU-minutes.", "Of these, the runs added for a study of the band edges with spin–orbit coupling (methods run: r²SCAN+SOC) used 5.1 vCPU-minutes.", "A calculation may also rest on runs that weren't added for it."]}}